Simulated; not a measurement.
{"material": "amorphous Sc₀.₉La₀.₁O₀.₉₁N₀.₃₉ on GaN", "family": "amorphous insulators on GaN and silicon carbide", "design": {"channel": "GaN", "host": "Sc", "guest": "La", "share": 0.1, "nitrogen": 0.3}, "what": "one periodic stack of amorphous Sc₀.₉La₀.₁O₀.₉₁N₀.₃₉ and GaN(0001), with two interfaces", "formula": "Ga120La5Sc45H18N142O51", "method": "Quenched from the melt with the learned potential PET-MAD, and partly relaxed in r²SCAN with the channel's inner planes held. The barriers use this stack's line-up, HSE06 edges for the channel, and dielectric-dependent PBE0 edges for the vibrating glass. The channel is two mirrored halves, whose backs are capped with hydrogen and face each other across a gap.", "check_against_measurements": {"summary": "Barriers for holes were compared with 18 photoemission values from three groups, mostly of simple oxides on GaN. A change of insulator within one group's values was 0.63 eV off, against 1.03 eV for predicting no change, but among the metal oxides alone it was hardly better than predicting no change. Barriers for electrons failed the same check (1.6 eV off, no better than no change), and oxynitrides, the interface's own dipole and the other properties are unchecked.", "properties": {"barrier for holes": {"bar": "missed, with an error in a change of 0.63 eV, where 0.5 was allowed and predicting no change gives 1.03", "least_change_taken_as_resolved": "0.65 eV"}}, "failed": {"barrier for electrons": "an error in a change of 1.63 eV, against a bar of 0.50 and 1.60 for predicting no change"}}, "known_limit": "Against 12 measured cases on GaN and SiC, ten of this method's conduction edges were within about 0.8 eV, as often high as low. MgO's was about 3 eV too low, and that of an oxide of Al and Ti 1.5 eV too high. So a change in the barrier for electrons between insulators was no better than predicting none.", "caveats": ["By our own rule, a cell is partly crystallised if its cations' strongest Bragg peak is over half a perfect crystal's. Glassy ones have 0.15 to 0.4 of it, and some lie between.", "The hybrid's gaps of these glasses can miss those of real films by about 2 eV either way. Silica's is 9.9 eV against a measured 8.9 (Afanas'ev and Stesmans, 2000), and MgO's barriers on GaN are 2.3 eV for holes and 0.1 for electrons, against a measured 1.2 and 2.8 (Supardan and colleagues, 2019)."], "quench_ps": 13.8, "partly_crystallised": false, "strongest_bragg_peak_of_the_cations": 0.426, "barriers_ev": {"electrons": 1.527, "holes": -0.822}, "r2scan_gap_at_one_k_point_ev": 0.942, "largest_force_left_ev_angstrom": 0.076, "structure_from_learned_potential": {"lattice_angstrom": [[9.567, 5.524, 0.0], [-9.567, 5.524, 0.0], [0.0, 0.0, 47.252]], "sites_fractional": [["Ga", 0.0039, 0.4976, 0.5931], ["Ga", 0.1684, 0.8329, 0.5941], ["Ga", 0.0033, 0.0002, 0.597], ["Ga", 0.1694, 0.3318, 0.594], ["Ga", 0.3375, 0.6652, 0.5935], ["Ga", 0.3362, 0.168, 0.5935], ["Ga", 0.5031, 0.4993, 0.5956], ["Ga", 0.671, 0.8348, 0.5945], ["Ga", 0.5018, 0.9981, 0.5918], ["Ga", 0.6688, 0.3324, 0.5937], ["Ga", 0.8354, 0.6667, 0.5849], ["Ga", 0.8387, 0.1661, 0.5949], ["N", 0.1699, 0.667, 0.5807], ["N", 0.3337, 0.9991, 0.5804], ["N", 0.1679, 0.165, 0.5808], ["N", 0.3361, 0.4986, 0.5805], ["N", 0.5033, 0.8312, 0.5803], ["N", 0.5026, 0.334, 0.58], ["N", 0.6678, 0.6671, 0.58], ["N", 0.8374, 0.9984, 0.5807], ["N", 0.6701, 0.1655, 0.58], ["N", 0.8378, 0.4997, 0.5796], ["N", 0.0037, 0.8347, 0.5801], ["N", 0.0038, 0.3329, 0.5801], ["Ga", 0.1673, 0.6668, 0.5389], ["Ga", 0.3336, 0.0004, 0.5387], ["Ga", 0.1666, 0.1665, 0.5393], ["Ga", 0.3333, 0.4993, 0.5391], ["Ga", 0.5005, 0.8329, 0.5387], ["Ga", 0.5001, 0.3335, 0.539], ["Ga", 0.6642, 0.6667, 0.5379], ["Ga", 0.8342, 1.0, 0.5394], ["Ga", 0.6677, 0.1665, 0.5388], ["Ga", 0.8337, 0.4977, 0.5376], ["Ga", 0.0028, 0.8365, 0.538], ["Ga", 0.0005, 0.3326, 0.5388], ["N", 0.0, 0.5, 0.5253], ["N", 0.1667, 0.8333, 0.5253], ["N", 0.0, 0.0, 0.5253], ["N", 0.1667, 0.3333, 0.5253], ["N", 0.3333, 0.6667, 0.5253], ["N", 0.3333, 0.1667, 0.5253], ["N", 0.5, 0.5, 0.5253], ["N", 0.6667, 0.8333, 0.5253], ["N", 0.5, 0.0, 0.5253], ["N", 0.6667, 0.3333, 0.5253], ["N", 0.8333, 0.6667, 0.5253], ["N", 0.8333, 0.1667, 0.5253], ["Ga", 0.0, 0.5, 0.4839], ["Ga", 0.1667, 0.8333, 0.4839], ["Ga", 0.0, 0.0, 0.4839], ["Ga", 0.1667, 0.3333, 0.4839], ["Ga", 0.3333, 0.6667, 0.4839], ["Ga", 0.3333, 0.1667, 0.4839], ["Ga", 0.5, 0.5, 0.4839], ["Ga", 0.6667, 0.8333, 0.4839], ["Ga", 0.5, 0.0, 0.4839], ["Ga", 0.6667, 0.3333, 0.4839], ["Ga", 0.8333, 0.6667, 0.4839], ["Ga", 0.8333, 0.1667, 0.4839], ["N", 0.1667, 0.6667, 0.4703], ["N", 0.3333, 1.0, 0.4703], ["N", 0.1667, 0.1667, 0.4703], ["N", 0.3333, 0.5, 0.4703], ["N", 0.5, 0.8333, 0.4703], ["N", 0.5, 0.3333, 0.4703], ["N", 0.6667, 0.6667, 0.4703], ["N", 0.8333, 1.0, 0.4703], ["N", 0.6667, 0.1667, 0.4703], ["N", 0.8333, 0.5, 0.4703], ["N", 0.0, 0.8333, 0.4703], ["N", 1.0, 0.3333, 0.4703], ["Ga", 0.1667, 0.6667, 0.4289], ["Ga", 0.3333, 1.0, 0.4289], ["Ga", 0.1667, 0.1667, 0.4289], ["Ga", 0.3333, 0.5, 0.4289], ["Ga", 0.5, 0.8333, 0.4289], ["Ga", 0.5, 0.3333, 0.4289], ["Ga", 0.6667, 0.6667, 0.4289], ["Ga", 0.8333, 1.0, 0.4289], ["Ga", 0.6667, 0.1667, 0.4289], ["Ga", 0.8333, 0.5, 0.4289], ["Ga", 0.0, 0.8333, 0.4289], ["Ga", 1.0, 0.3333, 0.4289], ["N", 0.0, 0.5, 0.4154], ["N", 0.1667, 0.8333, 0.4154], ["N", 0.0, 0.0, 0.4154], ["N", 0.1667, 0.3333, 0.4154], ["N", 0.3333, 0.6667, 0.4154], ["N", 0.3333, 0.1667, 0.4154], ["N", 0.5, 0.5, 0.4154], ["N", 0.6667, 0.8333, 0.4154], ["N", 0.5, 0.0, 0.4154], ["N", 0.6667, 0.3333, 0.4154], ["N", 0.8333, 0.6667, 0.4154], ["N", 0.8333, 0.1667, 0.4154], ["Ga", 0.0, 0.5, 0.3739], ["Ga", 0.1667, 0.8333, 0.3739], ["Ga", 0.0, 0.0, 0.3739], ["Ga", 0.1667, 0.3333, 0.3739], ["Ga", 0.3333, 0.6667, 0.3739], ["Ga", 0.3333, 0.1667, 0.3739], ["Ga", 0.5, 0.5, 0.3739], ["Ga", 0.6667, 0.8333, 0.3739], ["Ga", 0.5, 0.0, 0.3739], ["Ga", 0.6667, 0.3333, 0.3739], ["Ga", 0.8333, 0.6667, 0.3739], ["Ga", 0.8333, 0.1667, 0.3739], ["N", 0.1667, 0.6667, 0.3604], ["N", 0.3333, 1.0, 0.3604], ["N", 0.1667, 0.1667, 0.3604], ["N", 0.3333, 0.5, 0.3604], ["N", 0.5, 0.8333, 0.3604], ["N", 0.5, 0.3333, 0.3604], ["N", 0.6667, 0.6667, 0.3604], ["N", 0.8333, 1.0, 0.3604], ["N", 0.6667, 0.1667, 0.3604], ["N", 0.8333, 0.5, 0.3604], ["N", 0.0, 0.8333, 0.3604], ["N", 1.0, 0.3333, 0.3604], ["H", 0.3333, 1.0, 0.3388], ["H", 0.1667, 0.1667, 0.3388], ["H", 0.3333, 0.5, 0.3388], ["H", 0.5, 0.8333, 0.3388], ["H", 0.6667, 0.6667, 0.3388], ["H", 0.6667, 0.1667, 0.3388], ["H", 0.8333, 0.5, 0.3388], ["H", 0.0, 0.8333, 0.3388], ["H", 1.0, 0.3333, 0.3388], ["Ga", 0.9952, 0.5013, 0.9981], ["Ga", 0.1636, 0.8323, 0.9996], ["Ga", 0.994, 0.9993, 0.9999], ["Ga", 0.1602, 0.3313, 0.9995], ["Ga", 0.3282, 0.6654, 0.9987], ["Ga", 0.3291, 0.1669, 0.9984], ["Ga", 0.4991, 0.5006, 0.008], ["Ga", 0.6633, 0.8365, 0.9972], ["Ga", 0.4977, 0.9992, 0.0076], ["Ga", 0.665, 0.3384, 0.9994], ["Ga", 0.8321, 0.6673, 0.9989], ["Ga", 0.8315, 0.1677, 0.9999], ["N", 0.1644, 0.6655, 0.0134], ["N", 0.3308, 0.0015, 0.0139], ["N", 0.1625, 0.166, 0.0131], ["N", 0.3297, 0.4995, 0.0128], ["N", 0.4942, 0.8295, 0.0138], ["N", 0.4962, 0.3316, 0.0143], ["N", 0.6656, 0.6704, 0.0128], ["N", 0.829, 0.0001, 0.0136], ["N", 0.6644, 0.1698, 0.013], ["N", 0.8301, 0.5015, 0.0137], ["N", 0.997, 0.8342, 0.0134], ["N", 0.9972, 0.3351, 0.0134], ["Ga", 0.1659, 0.6662, 0.0545], ["Ga", 0.331, 0.9999, 0.0557], ["Ga", 0.1658, 0.1663, 0.0546], ["Ga", 0.3307, 0.4998, 0.0557], ["Ga", 0.4995, 0.8308, 0.0556], ["Ga", 0.4996, 0.331, 0.0559], ["Ga", 0.6695, 0.6696, 0.0553], ["Ga", 0.8333, 0.0002, 0.0547], ["Ga", 0.6687, 0.169, 0.0556], ["Ga", 0.8339, 0.5008, 0.0547], ["Ga", 0.9997, 0.8336, 0.0547], ["Ga", 0.9998, 0.3342, 0.0547], ["N", 0.0, 0.5, 0.0685], ["N", 0.1667, 0.8333, 0.0685], ["N", 0.0, 0.0, 0.0685], ["N", 0.1667, 0.3333, 0.0685], ["N", 0.3333, 0.6667, 0.0685], ["N", 0.3333, 0.1667, 0.0685], ["N", 0.5, 0.5, 0.0685], ["N", 0.6667, 0.8333, 0.0685], ["N", 0.5, 0.0, 0.0685], ["N", 0.6667, 0.3333, 0.0685], ["N", 0.8333, 0.6667, 0.0685], ["N", 0.8333, 0.1667, 0.0685], ["Ga", 0.0, 0.5, 0.1099], ["Ga", 0.1667, 0.8333, 0.1099], ["Ga", 0.0, 0.0, 0.1099], ["Ga", 0.1667, 0.3333, 0.1099], ["Ga", 0.3333, 0.6667, 0.1099], ["Ga", 0.3333, 0.1667, 0.1099], ["Ga", 0.5, 0.5, 0.1099], ["Ga", 0.6667, 0.8333, 0.1099], ["Ga", 0.5, 0.0, 0.1099], ["Ga", 0.6667, 0.3333, 0.1099], ["Ga", 0.8333, 0.6667, 0.1099], ["Ga", 0.8333, 0.1667, 0.1099], ["N", 0.1667, 0.6667, 0.1235], ["N", 0.3333, 1.0, 0.1235], ["N", 0.1667, 0.1667, 0.1235], ["N", 0.3333, 0.5, 0.1235], ["N", 0.5, 0.8333, 0.1235], ["N", 0.5, 0.3333, 0.1235], ["N", 0.6667, 0.6667, 0.1235], ["N", 0.8333, 1.0, 0.1235], ["N", 0.6667, 0.1667, 0.1235], ["N", 0.8333, 0.5, 0.1235], ["N", 0.0, 0.8333, 0.1235], ["N", 1.0, 0.3333, 0.1235], ["Ga", 0.1667, 0.6667, 0.1649], ["Ga", 0.3333, 1.0, 0.1649], ["Ga", 0.1667, 0.1667, 0.1649], ["Ga", 0.3333, 0.5, 0.1649], ["Ga", 0.5, 0.8333, 0.1649], ["Ga", 0.5, 0.3333, 0.1649], ["Ga", 0.6667, 0.6667, 0.1649], ["Ga", 0.8333, 1.0, 0.1649], ["Ga", 0.6667, 0.1667, 0.1649], ["Ga", 0.8333, 0.5, 0.1649], ["Ga", 0.0, 0.8333, 0.1649], ["Ga", 1.0, 0.3333, 0.1649], ["N", 0.0, 0.5, 0.1784], ["N", 0.1667, 0.8333, 0.1784], ["N", 0.0, 0.0, 0.1784], ["N", 0.1667, 0.3333, 0.1784], ["N", 0.3333, 0.6667, 0.1784], ["N", 0.3333, 0.1667, 0.1784], ["N", 0.5, 0.5, 0.1784], ["N", 0.6667, 0.8333, 0.1784], ["N", 0.5, 0.0, 0.1784], ["N", 0.6667, 0.3333, 0.1784], ["N", 0.8333, 0.6667, 0.1784], ["N", 0.8333, 0.1667, 0.1784], ["Ga", 0.0, 0.5, 0.2199], ["Ga", 0.1667, 0.8333, 0.2199], ["Ga", 0.0, 0.0, 0.2199], ["Ga", 0.1667, 0.3333, 0.2199], ["Ga", 0.3333, 0.6667, 0.2199], ["Ga", 0.3333, 0.1667, 0.2199], ["Ga", 0.5, 0.5, 0.2199], ["Ga", 0.6667, 0.8333, 0.2199], ["Ga", 0.5, 0.0, 0.2199], ["Ga", 0.6667, 0.3333, 0.2199], ["Ga", 0.8333, 0.6667, 0.2199], ["Ga", 0.8333, 0.1667, 0.2199], ["N", 0.1667, 0.6667, 0.2334], ["N", 0.3333, 1.0, 0.2334], ["N", 0.1667, 0.1667, 0.2334], ["N", 0.3333, 0.5, 0.2334], ["N", 0.5, 0.8333, 0.2334], ["N", 0.5, 0.3333, 0.2334], ["N", 0.6667, 0.6667, 0.2334], ["N", 0.8333, 1.0, 0.2334], ["N", 0.6667, 0.1667, 0.2334], ["N", 0.8333, 0.5, 0.2334], ["N", 0.0, 0.8333, 0.2334], ["N", 1.0, 0.3333, 0.2334], ["H", 0.3333, 1.0, 0.255], ["H", 0.1667, 0.1667, 0.255], ["H", 0.3333, 0.5, 0.255], ["H", 0.5, 0.8333, 0.255], ["H", 0.6667, 0.6667, 0.255], ["H", 0.6667, 0.1667, 0.255], ["H", 0.8333, 0.5, 0.255], ["H", 0.0, 0.8333, 0.255], ["H", 1.0, 0.3333, 0.255], ["Sc", 0.6674, 0.1573, 0.6499], ["N", 0.911, 0.5733, 0.7406], ["O", 0.8436, 0.3778, 0.9074], ["O", 0.2541, 0.2008, 0.7376], ["Sc", 0.0072, 0.3181, 0.6592], ["O", 0.1367, 0.4956, 0.911], ["O", 0.6804, 0.7076, 0.8524], ["O", 0.8292, 0.1744, 0.9608], ["O", 0.9868, 0.1733, 0.9147], ["O", 0.1581, 0.6934, 0.8602], ["Sc", 0.0047, 0.8366, 0.9404], ["Sc", 0.1748, 0.6643, 0.6552], ["N", 0.8216, 0.2756, 0.7913], ["N", 0.6243, 0.1626, 0.8544], ["Sc", 0.5029, 0.0071, 0.8829], ["N", 0.162, 0.183, 0.8537], ["La", 0.2643, 0.4389, 0.7288], ["O", 0.1757, 0.3327, 0.6345], ["Sc", 0.4133, 0.1784, 0.7168], ["N", 0.3304, 0.1727, 0.9591], ["O", 0.5029, 0.6741, 0.6827], ["O", 0.1031, 0.8752, 0.7457], ["O", 0.1682, 0.4964, 0.6806], ["La", 0.491, 0.5125, 0.8741], ["O", 0.0091, 0.4982, 0.633], ["Sc", 0.8162, 0.5121, 0.9357], ["O", 0.018, 0.1645, 0.6822], ["O", 0.3817, 0.0011, 0.7378], ["N", 0.67, 0.002, 0.6825], ["O", 0.4589, 0.6216, 0.9122], ["Sc", 0.2798, 0.9293, 0.7774], ["O", 0.1649, 0.8281, 0.6338], ["Sc", 0.9131, 0.1951, 0.7638], ["O", 0.0151, 0.6586, 0.6794], ["Sc", 0.2978, 0.1668, 0.879], ["Sc", 0.7259, 0.4897, 0.7194], ["O", 0.2145, 0.6684, 0.7293], ["O", 0.8504, 0.3453, 0.6852], ["N", 0.7117, 0.0798, 0.7442], ["Sc", 0.8871, 0.7364, 0.7563], ["N", 0.6826, 0.341, 0.633], ["N", 0.5123, 0.5105, 0.635], ["N", 0.0426, 0.384, 0.7437], ["Sc", 0.8073, 0.0144, 0.9379], ["O", 0.4574, 0.0029, 0.8005], ["O", 0.4974, 0.9902, 0.6318], ["Sc", 0.316, 0.8208, 0.8339], ["O", 0.6565, 0.3664, 0.9611], ["O", 0.1988, 0.7461, 0.798], ["N", 0.0137, 0.992, 0.6364], ["Sc", 0.2885, 0.2415, 0.7806], ["O", 0.8262, 0.4995, 0.8564], ["La", 0.6796, 0.8709, 0.7235], ["O", 0.4853, 0.1605, 0.9092], ["N", 0.1581, 0.9973, 0.911], ["Sc", 0.123, 0.8393, 0.8789], ["O", 0.322, 0.6512, 0.9585], ["Sc", 0.2312, 0.8414, 0.7152], ["Sc", 0.1755, 0.1642, 0.6593], ["Sc", 0.6823, 0.1706, 0.7099], ["O", 0.657, 0.9504, 0.903], ["O", 0.0065, 0.6864, 0.9108], ["Sc", 0.46, 0.1611, 0.8275], ["O", 0.8359, 0.6768, 0.9596], ["Sc", 0.4958, 0.3142, 0.9342], ["Sc", 0.8053, 0.2157, 0.8334], ["Sc", 0.0805, 0.0239, 0.725], ["O", 0.3308, 0.8333, 0.6779], ["O", 0.3419, 0.169, 0.6337], ["N", 0.8487, 0.1686, 0.6345], ["N", 0.5132, 0.165, 0.6801], ["Sc", 0.6169, 0.1773, 0.7723], ["O", 0.8355, 0.8275, 0.681], ["Sc", 0.6836, 0.8913, 0.8624], ["Sc", 0.5901, 0.4789, 0.7768], ["Sc", 0.9994, 0.5126, 0.8773], ["O", 0.8074, 0.6404, 0.795], ["O", 0.3616, 0.8618, 0.916], ["O", 0.3392, 0.6655, 0.6335], ["Sc", 0.3172, 0.0024, 0.9355], ["Sc", 0.8428, 0.4796, 0.6574], ["Sc", 0.6564, 0.6686, 0.6616], ["O", 0.3484, 0.3422, 0.682], ["La", 0.9979, 0.5171, 0.7818], ["O", 0.641, 0.4708, 0.9083], ["O", 0.0782, 0.1822, 0.7829], ["La", 0.0232, 0.0211, 0.821], ["N", 0.9846, 0.5054, 0.9586], ["O", 0.6694, 0.8309, 0.6345], ["O", 0.9812, 0.9979, 0.9592], ["Sc", 0.8206, 0.6566, 0.8382], ["N", 0.1829, 0.9976, 0.6877], ["Sc", 0.3455, 0.0084, 0.6575], ["O", 0.3987, 0.4522, 0.7689], ["O", 0.9846, 0.3579, 0.854], ["Sc", 0.5173, 0.3403, 0.6555], ["Sc", 0.015, 0.2094, 0.8722], ["O", 0.3192, 0.9847, 0.8588], ["O", 0.3199, 0.3252, 0.9119], ["Sc", 0.2859, 0.4808, 0.931], ["Sc", 0.154, 0.1611, 0.9373], ["O", 0.8903, 0.9263, 0.7431], ["Sc", 0.4993, 0.7974, 0.9306], ["N", 0.8515, 0.0612, 0.8463], ["N", 0.1664, 0.8379, 0.9601], ["N", 0.4789, 0.313, 0.8584], ["Sc", 0.0281, 0.5163, 0.7145], ["N", 0.6106, 0.2942, 0.7347], ["O", 0.4864, 0.8476, 0.8547], ["N", 0.6508, 0.8582, 0.959], ["O", 0.1557, 0.3325, 0.9598], ["N", 0.5097, 0.2863, 0.7913], ["Sc", 0.156, 0.6681, 0.9385], ["Sc", 0.5073, 0.8399, 0.6597], ["Sc", 0.6599, 0.3334, 0.8785], ["Sc", 0.8447, 0.0024, 0.6578], ["O", 0.9897, 0.8252, 0.8497], ["O", 0.6972, 0.516, 0.6771], ["Sc", 0.0188, 0.8473, 0.6636], ["Sc", 0.9621, 0.3377, 0.9356], ["O", 0.6831, 0.6202, 0.7411], ["Sc", 0.3443, 0.4975, 0.6569], ["O", 0.2396, 0.0564, 0.8]]}, "structure_after_r2scan": {"lattice_angstrom": [[9.567, 5.524, 0.0], [-9.567, 5.524, 0.0], [0.0, 0.0, 47.252]], "sites_fractional": [["Ga", 0.0053, 0.4984, 0.5933], ["Ga", 0.1694, 0.8336, 0.5946], ["Ga", 0.0049, 0.001, 0.5974], ["Ga", 0.1703, 0.3326, 0.5945], ["Ga", 0.3384, 0.6661, 0.594], ["Ga", 0.3371, 0.1687, 0.594], ["Ga", 0.5033, 0.4999, 0.5959], ["Ga", 0.672, 0.8359, 0.5949], ["Ga", 0.5025, 0.9987, 0.5924], ["Ga", 0.6694, 0.3324, 0.594], ["Ga", 0.8361, 0.6673, 0.5853], ["Ga", 0.8399, 0.167, 0.5953], ["N", 0.1713, 0.668, 0.5807], ["N", 0.3348, 1.0, 0.5806], ["N", 0.1694, 0.1664, 0.5808], ["N", 0.3364, 0.4994, 0.5806], ["N", 0.5042, 0.832, 0.5804], ["N", 0.5032, 0.3345, 0.5801], ["N", 0.6687, 0.6681, 0.5801], ["N", 0.8384, 0.999, 0.5808], ["N", 0.6707, 0.1655, 0.58], ["N", 0.839, 0.5005, 0.5796], ["N", 0.0048, 0.8349, 0.5802], ["N", 0.0053, 0.3338, 0.5801], ["Ga", 0.1676, 0.6671, 0.5393], ["Ga", 0.3337, 0.0006, 0.5391], ["Ga", 0.1668, 0.1668, 0.5396], ["Ga", 0.3332, 0.4994, 0.5394], ["Ga", 0.5006, 0.833, 0.539], ["Ga", 0.5, 0.3335, 0.5393], ["Ga", 0.6642, 0.6668, 0.5383], ["Ga", 0.8344, 0.0002, 0.5398], ["Ga", 0.6677, 0.1664, 0.5391], ["Ga", 0.8339, 0.4978, 0.5379], ["Ga", 0.0031, 0.8367, 0.5384], ["Ga", 0.0007, 0.3326, 0.5391], ["N", 0.0, 0.5, 0.5253], ["N", 0.1667, 0.8333, 0.5253], ["N", 0.0, 0.0, 0.5253], ["N", 0.1667, 0.3333, 0.5253], ["N", 0.3333, 0.6667, 0.5253], ["N", 0.3333, 0.1667, 0.5253], ["N", 0.5, 0.5, 0.5253], ["N", 0.6667, 0.8333, 0.5253], ["N", 0.5, 0.0, 0.5253], ["N", 0.6667, 0.3333, 0.5253], ["N", 0.8333, 0.6667, 0.5253], ["N", 0.8333, 0.1667, 0.5253], ["Ga", 0.0, 0.5, 0.4839], ["Ga", 0.1667, 0.8333, 0.4839], ["Ga", 0.0, 0.0, 0.4839], ["Ga", 0.1667, 0.3333, 0.4839], ["Ga", 0.3333, 0.6667, 0.4839], ["Ga", 0.3333, 0.1667, 0.4839], ["Ga", 0.5, 0.5, 0.4839], ["Ga", 0.6667, 0.8333, 0.4839], ["Ga", 0.5, 0.0, 0.4839], ["Ga", 0.6667, 0.3333, 0.4839], ["Ga", 0.8333, 0.6667, 0.4839], ["Ga", 0.8333, 0.1667, 0.4839], ["N", 0.1667, 0.6667, 0.4703], ["N", 0.3333, 1.0, 0.4703], ["N", 0.1667, 0.1667, 0.4703], ["N", 0.3333, 0.5, 0.4703], ["N", 0.5, 0.8333, 0.4703], ["N", 0.5, 0.3333, 0.4703], ["N", 0.6667, 0.6667, 0.4703], ["N", 0.8333, 1.0, 0.4703], ["N", 0.6667, 0.1667, 0.4703], ["N", 0.8333, 0.5, 0.4703], ["N", 0.0, 0.8333, 0.4703], ["N", 1.0, 0.3333, 0.4703], ["Ga", 0.1667, 0.6667, 0.4289], ["Ga", 0.3333, 1.0, 0.4289], ["Ga", 0.1667, 0.1667, 0.4289], ["Ga", 0.3333, 0.5, 0.4289], ["Ga", 0.5, 0.8333, 0.4289], ["Ga", 0.5, 0.3333, 0.4289], ["Ga", 0.6667, 0.6667, 0.4289], ["Ga", 0.8333, 1.0, 0.4289], ["Ga", 0.6667, 0.1667, 0.4289], ["Ga", 0.8333, 0.5, 0.4289], ["Ga", 0.0, 0.8333, 0.4289], ["Ga", 1.0, 0.3333, 0.4289], ["N", 0.0, 0.5, 0.4154], ["N", 0.1667, 0.8333, 0.4154], ["N", 0.0, 0.0, 0.4154], ["N", 0.1667, 0.3333, 0.4154], ["N", 0.3333, 0.6667, 0.4154], ["N", 0.3333, 0.1667, 0.4154], ["N", 0.5, 0.5, 0.4154], ["N", 0.6667, 0.8333, 0.4154], ["N", 0.5, 0.0, 0.4154], ["N", 0.6667, 0.3333, 0.4154], ["N", 0.8333, 0.6667, 0.4154], ["N", 0.8333, 0.1667, 0.4154], ["Ga", 0.0, 0.5, 0.3739], ["Ga", 0.1667, 0.8333, 0.3739], ["Ga", 0.0, 0.0, 0.3739], ["Ga", 0.1667, 0.3333, 0.3739], ["Ga", 0.3333, 0.6667, 0.3739], ["Ga", 0.3333, 0.1667, 0.3739], ["Ga", 0.5, 0.5, 0.3739], ["Ga", 0.6667, 0.8333, 0.3739], ["Ga", 0.5, 0.0, 0.3739], ["Ga", 0.6667, 0.3333, 0.3739], ["Ga", 0.8333, 0.6667, 0.3739], ["Ga", 0.8333, 0.1667, 0.3739], ["N", 0.1667, 0.6667, 0.3604], ["N", 0.3333, 1.0, 0.3604], ["N", 0.1667, 0.1667, 0.3604], ["N", 0.3333, 0.5, 0.3604], ["N", 0.5, 0.8333, 0.3604], ["N", 0.5, 0.3333, 0.3604], ["N", 0.6667, 0.6667, 0.3604], ["N", 0.8333, 1.0, 0.3604], ["N", 0.6667, 0.1667, 0.3604], ["N", 0.8333, 0.5, 0.3604], ["N", 0.0, 0.8333, 0.3604], ["N", 1.0, 0.3333, 0.3604], ["H", 0.3333, 1.0, 0.3388], ["H", 0.1667, 0.1667, 0.3388], ["H", 0.3333, 0.5, 0.3388], ["H", 0.5, 0.8333, 0.3388], ["H", 0.6667, 0.6667, 0.3388], ["H", 0.6667, 0.1667, 0.3388], ["H", 0.8333, 0.5, 0.3388], ["H", 0.0, 0.8333, 0.3388], ["H", 1.0, 0.3333, 0.3388], ["Ga", 0.9948, 0.5006, 0.9976], ["Ga", 0.1632, 0.8311, 0.9993], ["Ga", 0.9929, 0.998, 0.9995], ["Ga", 0.1594, 0.3299, 0.9991], ["Ga", 0.3275, 0.6644, 0.9982], ["Ga", 0.3284, 0.1659, 0.998], ["Ga", 0.4989, 0.5, 0.0072], ["Ga", 0.6622, 0.836, 0.9974], ["Ga", 0.4974, 0.9984, 0.0067], ["Ga", 0.6645, 0.3385, 0.9989], ["Ga", 0.8316, 0.6664, 0.9986], ["Ga", 0.8309, 0.1673, 0.9995], ["N", 0.1643, 0.6645, 0.0134], ["N", 0.3308, 0.0007, 0.0139], ["N", 0.1614, 0.1649, 0.0131], ["N", 0.3293, 0.4985, 0.0128], ["N", 0.4928, 0.8286, 0.0139], ["N", 0.4958, 0.3313, 0.0142], ["N", 0.6655, 0.6698, 0.013], ["N", 0.8289, 0.0003, 0.0136], ["N", 0.664, 0.1696, 0.0129], ["N", 0.8296, 0.5009, 0.0137], ["N", 0.9965, 0.8336, 0.0134], ["N", 0.9968, 0.3342, 0.0133], ["Ga", 0.1658, 0.666, 0.0542], ["Ga", 0.3311, 0.9998, 0.0553], ["Ga", 0.1655, 0.1662, 0.0542], ["Ga", 0.3306, 0.4997, 0.0552], ["Ga", 0.499, 0.8308, 0.0553], ["Ga", 0.4996, 0.3311, 0.0554], ["Ga", 0.6694, 0.6694, 0.055], ["Ga", 0.8335, 0.0004, 0.0544], ["Ga", 0.6684, 0.1689, 0.0551], ["Ga", 0.8339, 0.5008, 0.0544], ["Ga", 0.9996, 0.8336, 0.0544], ["Ga", 0.9997, 0.3342, 0.0542], ["N", 0.0, 0.5, 0.0685], ["N", 0.1667, 0.8333, 0.0685], ["N", 0.0, 0.0, 0.0685], ["N", 0.1667, 0.3333, 0.0685], ["N", 0.3333, 0.6667, 0.0685], ["N", 0.3333, 0.1667, 0.0685], ["N", 0.5, 0.5, 0.0685], ["N", 0.6667, 0.8333, 0.0685], ["N", 0.5, 0.0, 0.0685], ["N", 0.6667, 0.3333, 0.0685], ["N", 0.8333, 0.6667, 0.0685], ["N", 0.8333, 0.1667, 0.0685], ["Ga", 0.0, 0.5, 0.1099], ["Ga", 0.1667, 0.8333, 0.1099], ["Ga", 0.0, 0.0, 0.1099], ["Ga", 0.1667, 0.3333, 0.1099], ["Ga", 0.3333, 0.6667, 0.1099], ["Ga", 0.3333, 0.1667, 0.1099], ["Ga", 0.5, 0.5, 0.1099], ["Ga", 0.6667, 0.8333, 0.1099], ["Ga", 0.5, 0.0, 0.1099], ["Ga", 0.6667, 0.3333, 0.1099], ["Ga", 0.8333, 0.6667, 0.1099], ["Ga", 0.8333, 0.1667, 0.1099], ["N", 0.1667, 0.6667, 0.1235], ["N", 0.3333, 1.0, 0.1235], ["N", 0.1667, 0.1667, 0.1235], ["N", 0.3333, 0.5, 0.1235], ["N", 0.5, 0.8333, 0.1235], ["N", 0.5, 0.3333, 0.1235], ["N", 0.6667, 0.6667, 0.1235], ["N", 0.8333, 1.0, 0.1235], ["N", 0.6667, 0.1667, 0.1235], ["N", 0.8333, 0.5, 0.1235], ["N", 0.0, 0.8333, 0.1235], ["N", 1.0, 0.3333, 0.1235], ["Ga", 0.1667, 0.6667, 0.1649], ["Ga", 0.3333, 1.0, 0.1649], ["Ga", 0.1667, 0.1667, 0.1649], ["Ga", 0.3333, 0.5, 0.1649], ["Ga", 0.5, 0.8333, 0.1649], ["Ga", 0.5, 0.3333, 0.1649], ["Ga", 0.6667, 0.6667, 0.1649], ["Ga", 0.8333, 1.0, 0.1649], ["Ga", 0.6667, 0.1667, 0.1649], ["Ga", 0.8333, 0.5, 0.1649], ["Ga", 0.0, 0.8333, 0.1649], ["Ga", 1.0, 0.3333, 0.1649], ["N", 0.0, 0.5, 0.1784], ["N", 0.1667, 0.8333, 0.1784], ["N", 0.0, 0.0, 0.1784], ["N", 0.1667, 0.3333, 0.1784], ["N", 0.3333, 0.6667, 0.1784], ["N", 0.3333, 0.1667, 0.1784], ["N", 0.5, 0.5, 0.1784], ["N", 0.6667, 0.8333, 0.1784], ["N", 0.5, 0.0, 0.1784], ["N", 0.6667, 0.3333, 0.1784], ["N", 0.8333, 0.6667, 0.1784], ["N", 0.8333, 0.1667, 0.1784], ["Ga", 0.0, 0.5, 0.2199], ["Ga", 0.1667, 0.8333, 0.2199], ["Ga", 0.0, 0.0, 0.2199], ["Ga", 0.1667, 0.3333, 0.2199], ["Ga", 0.3333, 0.6667, 0.2199], ["Ga", 0.3333, 0.1667, 0.2199], ["Ga", 0.5, 0.5, 0.2199], ["Ga", 0.6667, 0.8333, 0.2199], ["Ga", 0.5, 0.0, 0.2199], ["Ga", 0.6667, 0.3333, 0.2199], ["Ga", 0.8333, 0.6667, 0.2199], ["Ga", 0.8333, 0.1667, 0.2199], ["N", 0.1667, 0.6667, 0.2334], ["N", 0.3333, 1.0, 0.2334], ["N", 0.1667, 0.1667, 0.2334], ["N", 0.3333, 0.5, 0.2334], ["N", 0.5, 0.8333, 0.2334], ["N", 0.5, 0.3333, 0.2334], ["N", 0.6667, 0.6667, 0.2334], ["N", 0.8333, 1.0, 0.2334], ["N", 0.6667, 0.1667, 0.2334], ["N", 0.8333, 0.5, 0.2334], ["N", 0.0, 0.8333, 0.2334], ["N", 1.0, 0.3333, 0.2334], ["H", 0.3333, 1.0, 0.255], ["H", 0.1667, 0.1667, 0.255], ["H", 0.3333, 0.5, 0.255], ["H", 0.5, 0.8333, 0.255], ["H", 0.6667, 0.6667, 0.255], ["H", 0.6667, 0.1667, 0.255], ["H", 0.8333, 0.5, 0.255], ["H", 0.0, 0.8333, 0.255], ["H", 1.0, 0.3333, 0.255], ["Sc", 0.6698, 0.1587, 0.6504], ["N", 0.9187, 0.5778, 0.7401], ["O", 0.8426, 0.3751, 0.9075], ["O", 0.2586, 0.2011, 0.7381], ["Sc", 0.0099, 0.3197, 0.6596], ["O", 0.135, 0.4915, 0.911], ["O", 0.6763, 0.6984, 0.8518], ["O", 0.8283, 0.1728, 0.9608], ["O", 0.9838, 0.1671, 0.9151], ["O", 0.1583, 0.6886, 0.8606], ["Sc", 0.0057, 0.8335, 0.9401], ["Sc", 0.1777, 0.6664, 0.6556], ["N", 0.8215, 0.2709, 0.7913], ["N", 0.6245, 0.1581, 0.8549], ["Sc", 0.5029, 0.0019, 0.8825], ["N", 0.1544, 0.1671, 0.8548], ["La", 0.2709, 0.4477, 0.7299], ["O", 0.1783, 0.334, 0.6345], ["Sc", 0.4195, 0.1846, 0.7175], ["N", 0.3301, 0.1697, 0.9591], ["O", 0.5055, 0.6751, 0.6826], ["O", 0.1101, 0.878, 0.7461], ["O", 0.1705, 0.4986, 0.6802], ["La", 0.4846, 0.506, 0.8728], ["O", 0.0125, 0.5003, 0.6328], ["Sc", 0.8144, 0.5106, 0.935], ["O", 0.0199, 0.1659, 0.6819], ["O", 0.3897, 0.0069, 0.7383], ["N", 0.6732, 0.0059, 0.6823], ["O", 0.4585, 0.6136, 0.9127], ["Sc", 0.2818, 0.9304, 0.7776], ["O", 0.1666, 0.8291, 0.6339], ["Sc", 0.9181, 0.1965, 0.7641], ["O", 0.0156, 0.6595, 0.679], ["Sc", 0.2969, 0.1593, 0.879], ["Sc", 0.7362, 0.497, 0.7181], ["O", 0.2242, 0.6695, 0.7286], ["O", 0.8532, 0.3482, 0.6851], ["N", 0.7158, 0.0811, 0.7439], ["Sc", 0.8918, 0.7383, 0.7562], ["N", 0.6849, 0.3418, 0.6329], ["N", 0.5142, 0.5129, 0.635], ["N", 0.0472, 0.3854, 0.7439], ["Sc", 0.8044, 0.0116, 0.9376], ["O", 0.4584, 0.9988, 0.8009], ["O", 0.4999, 0.992, 0.632], ["Sc", 0.3154, 0.818, 0.8337], ["O", 0.6547, 0.3667, 0.9611], ["O", 0.1963, 0.7463, 0.7981], ["N", 0.0154, 0.9913, 0.6365], ["Sc", 0.291, 0.2428, 0.781], ["O", 0.8275, 0.4941, 0.8559], ["La", 0.686, 0.8722, 0.7242], ["O", 0.4846, 0.1549, 0.9093], ["N", 0.1573, 0.9921, 0.9115], ["Sc", 0.1191, 0.8332, 0.8782], ["O", 0.3208, 0.646, 0.9586], ["Sc", 0.2392, 0.8444, 0.716], ["Sc", 0.179, 0.1667, 0.6599], ["Sc", 0.6878, 0.1739, 0.7102], ["O", 0.6564, 0.9418, 0.903], ["O", 0.0053, 0.6831, 0.911], ["Sc", 0.4582, 0.1581, 0.8271], ["O", 0.8365, 0.6754, 0.9598], ["Sc", 0.4947, 0.3106, 0.9332], ["Sc", 0.8042, 0.2088, 0.8334], ["Sc", 0.0864, 0.0261, 0.7258], ["O", 0.3334, 0.8356, 0.678], ["O", 0.3443, 0.171, 0.6337], ["N", 0.8514, 0.1704, 0.6345], ["N", 0.516, 0.1686, 0.6803], ["Sc", 0.6165, 0.1718, 0.7726], ["O", 0.8384, 0.8305, 0.6813], ["Sc", 0.6796, 0.8808, 0.8619], ["Sc", 0.5964, 0.4646, 0.7731], ["Sc", 0.9994, 0.5064, 0.8768], ["O", 0.8117, 0.6308, 0.7939], ["O", 0.3604, 0.8553, 0.9166], ["O", 0.3415, 0.6672, 0.6335], ["Sc", 0.3184, 0.9989, 0.9354], ["Sc", 0.847, 0.4817, 0.6572], ["Sc", 0.6595, 0.6716, 0.6617], ["O", 0.3506, 0.3422, 0.6817], ["La", 0.9912, 0.5167, 0.7829], ["O", 0.6416, 0.4669, 0.9083], ["O", 0.0827, 0.1837, 0.7834], ["La", 0.0233, 0.0152, 0.8203], ["N", 0.9857, 0.5033, 0.9584], ["O", 0.6723, 0.8327, 0.6345], ["O", 0.9789, 0.9937, 0.9593], ["Sc", 0.8164, 0.6475, 0.8371], ["N", 0.1864, 0.9995, 0.6879], ["Sc", 0.3477, 0.0106, 0.6579], ["O", 0.4073, 0.4508, 0.7687], ["O", 0.9838, 0.3489, 0.8544], ["Sc", 0.5206, 0.3426, 0.6558], ["Sc", 0.0076, 0.1955, 0.8721], ["O", 0.318, 0.9795, 0.8592], ["O", 0.3175, 0.3183, 0.9119], ["Sc", 0.2839, 0.4746, 0.9306], ["Sc", 0.1514, 0.156, 0.9366], ["O", 0.8964, 0.9306, 0.7443], ["Sc", 0.4977, 0.7904, 0.93], ["N", 0.8474, 0.0508, 0.8457], ["N", 0.1676, 0.8348, 0.9602], ["N", 0.4781, 0.3089, 0.8588], ["Sc", 0.0339, 0.5181, 0.7149], ["N", 0.6159, 0.3069, 0.7361], ["O", 0.4837, 0.8407, 0.8547], ["N", 0.6467, 0.8589, 0.9597], ["O", 0.1556, 0.3281, 0.9599], ["N", 0.5128, 0.281, 0.7916], ["Sc", 0.1573, 0.6661, 0.9376], ["Sc", 0.5094, 0.8416, 0.6603], ["Sc", 0.6607, 0.3308, 0.8781], ["Sc", 0.8478, 0.0044, 0.6582], ["O", 0.9848, 0.8161, 0.849], ["O", 0.7009, 0.5187, 0.676], ["Sc", 0.0209, 0.8479, 0.6644], ["Sc", 0.9606, 0.3352, 0.935], ["O", 0.6942, 0.6279, 0.7396], ["Sc", 0.3463, 0.499, 0.6575], ["O", 0.246, 0.0591, 0.8011]]}, "definitions": "The barrier for holes is the channel's valence edge less the insulator's, and that for electrons is the insulator's conduction edge less the channel's. By our own rule, the glass's valence edge passes over one filled level for every 20 anions, which in oxides usually puts it 0.2 to 0.7 eV under the highest, and with nitrogen can put it further. Its conduction edge passes over up to as many empty levels that are spread over fewer than ten atoms.", "run_times": ["r²SCAN and HSE06 on the channel's crystal (4 atoms): 11 s on 16 vCPUs (Intel Xeon).", "melt, quench and vibrations of the glass with PET-MAD, 6 runs (106 atoms): 1,883 to 1,983 s each on 4 vCPUs (AMD EPYC).", "r²SCAN relaxation of the glass in the DFT code, 6 runs (106 atoms): 200 to 492 s each on 16 vCPUs (AMD EPYC, Intel Xeon).", "levels of the glass in the DFT code, once with HSE06 and twice with dielectric-dependent PBE0, 6 runs (106 atoms): 253 to 581 s each on 16 vCPUs (AMD EPYC, Intel Xeon).", "melt and quench of the insulator on the channel with PET-MAD, 10 runs (291 atoms): 718 to 1,603 s each on 16 vCPUs (AMD EPYC, Intel Xeon).", "r²SCAN relaxation of the stack in the DFT code, 10 runs (381 atoms): 400 to 1,155 s each on 16 vCPUs (AMD EPYC, Intel Xeon)."]}